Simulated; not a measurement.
{"formula": "MgNiMoO(PO4)2", "space_group": "Pnma", "property": "Bader charges", "method": {"name": "r²SCAN+U (U = 2.4 eV on Ni and 2.7 eV on Mo), with Bader's analysis of the density", "program": "our DFT code", "known_error": "In our tests on over 100 crystals, our DFT code's and VASP's mean charges of an element differed by 0.01 e in the median, and by about 0.3 e at most, in perchlorates, where our DFT code's match a calculation with all the electrons."}, "notes": ["Sites are numbered by element in the order of the structure's list, and are given only where an element's atoms differ by 0.05 e or more.", "A Bader charge is not an oxidation state: in a salt it's usually smaller, and in an alloy it also counts how the atoms share the space.", "Our own script averages the atoms' charges, and gives any maximum of the density on a bond between two like atoms of a non-metal or metalloid to those atoms.", "The remaining notes are on the crystal's structure and ground state.", "The gap in r²SCAN+U may be too narrow, but a U on Mo or W can also open a gap in a crystal that is really a metal.", "r²SCAN+U can choose the wrong magnetic order, or give one to a crystal that really has none."], "structure": {"cell": {"a": 13.996, "b": 6.416, "c": 7.43}, "sites": [["Mg", "4c", 0.1969, 0.25, 0.0515], ["Ni", "4a", 0, 0, 0], ["Mo", "4c", 0.1185, 0.25, 0.6405], ["P", "4c", 0.3137, 0.25, 0.6315], ["P", "4c", 0.4239, 0.25, 0.15], ["O", "4c", 0.0036, 0.25, 0.4918], ["O", "4c", 0.0698, 0.25, 0.878], ["O", "4c", 0.2377, 0.25, 0.479], ["O", "4c", 0.2484, 0.25, 0.8008], ["O", "4c", 0.4707, 0.25, 0.3352], ["O", "8d", 0.13, 0.5448, 0.1256], ["O", "8d", 0.1436, 0.5659, 0.6242]], "relaxed_in": "r²SCAN+U (U = 2.4 eV on Ni and 2.7 eV on Mo)", "starting_structure": "a calculated one from the Materials Project"}, "values": {"mean_charges_e": {"Mg": 1.81, "Ni": 1.39, "Mo": 2.41, "P": 3.89, "O": -1.49}, "charges_of_unlike_sites_e": {"O1": -1.47, "O2": -1.22, "O3": -1.46, "O4": -1.54, "O5": -1.52, "O6": -1.56, "O7": -1.52}, "mean_basin_volumes_Å3": {"Mg": 5.9, "Ni": 9.0, "Mo": 11.1, "P": 2.7, "O": 15.0}}, "ground_state": {"method": "r²SCAN+U", "program": "our DFT code", "energy_above_hull_meV_per_atom": 67, "magnetic_order": "ferrimagnetic"}, "run_times": {"this_property": ["Our DFT code, r²SCAN+U single point with Bader charges (56 atoms, 64 k-points, spin-polarised): 93 s on 16 vCPUs (AMD EPYC)."]}}